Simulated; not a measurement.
{"formula": "SrZnSbF", "space_group": "P4/nmm", "property": "Seebeck coefficient against doping and temperature", "of": {"carriers": "holes"}, "method": {"name": "Boltzmann equation at a constant relaxation time, on HSE06's bands with spin–orbit coupling", "program": "The DFT code and BoltzTraP2 26.3.1", "known_error": "In our tests on five undoped semimetals at 300 K, it had the wrong sign in two, and missed the measured coefficients by 8 to 79 μV/K, while it gave another, Fe₂VAl, a false gap of about 1 eV. In later tests with the DFT code on ScAs and WSi₂, whose bands overlap by over 1 eV, it had the right signs, and missed their small coefficients by up to 7 μV/K. In our tests on 16 doped crystals with gaps under 1 eV in r²SCAN, it missed 66 measured coefficients by 20 μV/K in the median, and nine in ten by under 70. Our tests had bands that were fitted to HSE06's levels at fewer k-points. Our checks add no k-points between the lines that a note describes, so a value can occasionally be off by several times what they show, above all where many bands cross near an edge, as in a supercell."}, "notes": ["The undoped values hang on the gap, and the coefficient above all on the assumption that electrons and holes have the same relaxation time. At 300 K they hold only for a perfect crystal, since a real one's defects can outnumber so few carriers.", "Each mass is that of one parabolic band with as many holes and the same conductivity or Seebeck coefficient. Those are of the holes alone, and count the undoped crystal's own among them.", "While one sign of carrier conducts, the coefficient depends on how the relaxation time changes with energy, and not on its length. The second set of values has scattering in proportion to the density of states, which in doped crystals missed measurements by more, nearly always falling short, and sometimes had the wrong sign.", "Doping only moves the Fermi level in the static crystal's bands, which is crude at 10²¹ per cm³. Phonon drag and polarons are left out, and whether the crystal can be so doped or so heated isn't calculated.", "The remaining notes are on the crystal's structure and ground state.", "With spin–orbit coupling a gap in r²SCAN is usually too narrow, so it needn't be nearer the real one than the gap without."], "caution": "Some of these results are doubtful; see the notes after them.", "structure": {"origin_choice": 2, "cell": {"a": 4.296, "c": 9.467}, "sites": [["Sr", "2c", 0.25, 0.25, 0.3619], ["Zn", "2a", 0.75, 0.25, 0], ["Sb", "2c", 0.25, 0.25, 0.8227], ["F", "2b", 0.75, 0.25, 0.5]], "relaxed_in": "r²SCAN", "starting_structure": "a calculated one from the Materials Project"}, "values": {"net_doping_per_cm3": [1e+18, 1e+19, 1e+20, 1e+21], "seebeck_coefficient_microvolt_per_K": {"300 K": [450, 254, 91, 40], "600 K": [51, 341, 193, 75], "900 K": [-61, 145, 251, 102]}, "seebeck_coefficient_with_scattering_by_density_of_states_microvolt_per_K": {"300 K": [421, 225, 41, 39], "600 K": [-208, 233, 110, 62], "900 K": [-233, -137, 149, 82]}, "seebeck_coefficient_by_axis_microvolt_per_K": {"a": {"300 K": [450, 254, 91, 40], "600 K": [53, 341, 193, 75], "900 K": [-60, 146, 251, 102]}, "c": {"300 K": [345, null, null, null], "600 K": [-374, null, null, null], "900 K": [-249, null, null, null]}}, "conductivity_over_relaxation_time_1e18_per_ohm_m_s": {"300 K": [0.075, 0.74, 6.1, 54], "600 K": [0.2, 0.65, 5.8, 54], "900 K": [1.1, 1.1, 5.7, 53]}, "conductivity_over_relaxation_time_by_axis_1e18_per_ohm_m_s": {"a": {"300 K": [0.11, 1.1, 9.2, 82], "600 K": [0.29, 0.97, 8.7, 80], "900 K": [1.7, 1.7, 8.5, 79]}, "c": {"300 K": [0.00013, 0.0011, null, null], "600 K": [0.0021, null, null, null], "900 K": [0.011, 0.0064, null, null]}}, "undoped_seebeck_coefficient_microvolt_per_K": {"300 K": -217, "600 K": -132, "900 K": -83}, "undoped_seebeck_coefficient_with_scattering_by_density_of_states_microvolt_per_K": {"300 K": -482, "600 K": -299, "900 K": -238}, "undoped_seebeck_coefficient_by_axis_microvolt_per_K": {"a": {"300 K": -213, "600 K": -131, "900 K": -83}, "c": {"300 K": -665, "600 K": -361, "900 K": -246}}, "undoped_conductivity_over_relaxation_time_1e18_per_ohm_m_s": {"300 K": 0.0026, "600 K": 0.21, "900 K": 1.1}, "undoped_conductivity_over_relaxation_time_by_axis_1e18_per_ohm_m_s": {"a": {"300 K": 0.0039, "600 K": 0.31, "900 K": 1.7}, "c": {"300 K": 6.6e-05, "600 K": 0.0032, "900 K": 0.012}}, "undoped_carriers_of_each_sign_per_cm3": {"300 K": 1.2e+16, "600 K": 1e+18, "900 K": 6.1e+18}, "fermi_level_below_the_valence_band_top_eV": {"300 K": [-0.08, -0.01, 0.09, 0.32], "600 K": [-0.18, -0.09, 0.05, 0.31], "900 K": [-0.22, -0.17, 0.0, 0.3]}, "conductivity_mass_in_electron_masses": {"300 K": [0.37, 0.38, 0.46, 0.52], "600 K": [0.45, 0.45, 0.49, 0.53], "900 K": [0.49, 0.49, 0.5, 0.53]}, "seebeck_mass_in_electron_masses": {"300 K": [0.71, 0.7, 0.7, 1.3], "600 K": [0.84, 0.85, 0.97, 1.3], "900 K": [1.0, 1.0, 1.1, 1.2]}, "highest_power_factor_over_relaxation_time_1e10_W_per_m_K2_s": {"300 K": 14, "600 K": 36, "900 K": 60}, "doping_at_that_power_factor_per_cm3": {"300 K": 5e+20, "600 K": 5e+20, "900 K": 6e+20}, "seebeck_coefficient_at_that_power_factor_microvolt_per_K": {"300 K": 71, "600 K": 112, "900 K": 136}, "with_a_coefficient_of_at_least_100_microvolt_per_K": {"highest_power_factor_over_relaxation_time_1e10_W_per_m_K2_s": {"300 K": 5.8}, "doping_at_that_power_factor_per_cm3": {"300 K": 3e+19}, "seebeck_coefficient_at_that_power_factor_microvolt_per_K": {"300 K": 164}}, "gap_of_these_bands_eV": 0.35}, "ground_state": {"method": "r²SCAN", "program": "dft", "energy_above_hull_meV_per_atom": 0, "magnetic_order": "none"}, "notes_on_the_results": {"notes": ["HSE06's levels were calculated at every k-point. A rough fit to them, from r²SCAN's bands, served only to choose the first of those k-points.", "The bands have a gap of 0.35 eV, against next to no gap or overlap in r²SCAN with spin–orbit coupling. HSE06 was made self-consistent on a thin k-mesh, which can widen a narrow gap by about 0.05 eV.", "Within 0.3 eV of their top, the valence bands have maxima at Γ (one valley).", "The sums count the calculated bands' states within 1.2 eV of the band edges, with BoltzTraP2's limit on the Fermi function's argument (fd._FD_XMAX) set to 60. For the second set, our script finds the mean squared velocity at each energy in bins of 0.005 meV, on up to eight randomly shifted k-meshes.", "BoltzTraP2 interpolated the bands from 332 k-points that symmetry leaves distinct, and misses further points near the edges by about 1 meV. The crystal's lattice planes lie up to 9.5 Å apart, so each k-point near a band edge was put on a line of 12 across the zone, at right angles to those planes. As a check, the sums were repeated with lines of half as many, and with a Fourier series that is smoother from one line to the next, each time with other random shifts. That changes the given tables of Seebeck coefficients and conductivities by 4% or less, with a coefficient's size taken as at least 86 μV/K and at most 500. Any that it changes by over 5%, or doesn't give, is null, as is an axis's coefficient wherever its conductivity is. So is any mass or power factor that rests on one, or itself changes by over 10%, or whose best doping isn't settled.", "The undoped crystal's own electrons and holes change the coefficient by 10 μV/K or more up to 10¹⁹ per cm³ at 600 K and up to 10¹⁹ at 900 K, and the second set's often at heavier doping and lower temperature too. Those values, of which some even have their sign reversed, hang on the gap, and on giving electrons and holes the same relaxation time.", "The values without an axis are for grains of all orientations side by side. It can conduct under 5% as well along c as it does at best, so the coefficient there is of little use, and a few carriers of the other sign can set it.", "The highest power factor is sought among the dopings of 10¹⁷ to 10²¹ per cm³ that give the coefficient the carriers' own sign, and leave the Fermi level within 0.5 eV of the gap. At 300 K its coefficient is under 100 μV/K in size, so the carriers' own conduction of heat would leave a poor thermoelectric.", "The remaining notes are on the crystal's structure and ground state.", "In r²SCAN, a gap as narrow as this crystal's is often half the real one, or less."]}, "run_times": {"this_property": ["r²SCAN+SOC single point with band energies, 4 runs (8 atoms, 100 k-points): from 8 s (bands at 32 k-points) to 25 s (bands at 92 k-points) on 16 vCPUs (AMD EPYC), summing to 68 s.", "r²SCAN+SOC single point with band energies (8 atoms, 100 k-points, bands at 10 k-points): 21 s on 4 vCPUs (AMD EPYC).", "Gaussian-process model of a hybrid's correction to the bands, 3 runs: 1 to 2 s each on 4 vCPUs (AMD EPYC), summing to 4 s.", "HSE06+SOC single point with band energies, 6 runs (8 atoms, 32 k-points, light settings): from 88 s (bands at 7 k-points) to 20 min (bands at 110 k-points) on 16 vCPUs, summing to 60 min.", "BoltzTraP2, band interpolation and Boltzmann transport, 3 runs (8 atoms, 3 bands): from 10 s to 17 s (both of those: 332 irreducible k-points) on 4 vCPUs (AMD EPYC), summing to 43 s.", "BoltzTraP2, band interpolation and search for valleys (8 atoms, 3 bands, 203 irreducible k-points): 9 s on 4 vCPUs (AMD EPYC).", "Together these used 16 vCPU-hours."]}}